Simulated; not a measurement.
{"material": "amorphous SiO₂/largely crystalline HfO₂ with an oxide layer of 75% Dy and 25% B", "family": "dipole layers between amorphous silica and largely crystalline hafnia", "design": {"dopant": "Dy", "codopant": "B", "share": 25}, "added_cations_1e14_per_cm2": {"B": 1.81, "Dy": 5.44}, "method": "Learned potentials made this structure. NEP89 quenched the two films, and PET-MAD relaxed them, and then, with every mass set to 25 u, melted the middle of the stack at 5000 K, held it at 3200 K for 4.5 ps, cooled it to 1400 K in 9 ps and then to 100 K, and relaxed it. r²SCAN in our DFT code at 500 eV (PAW, Γ point, dipole correction) then relaxed it for up to 12 steps, towards 0.12 eV/Å. Atoms tagged 0 stayed where the potentials put them, and those tagged 2 moved as one body. The undoped stacks' and crystalline oxides' values were calculated beforehand in our DFT code, with the same PAW files. A threshold shift is the vacuum step of a blank, which is the same stack with a layer of HfO₂, less this stack's. The learned potential is poor for open 4f shells, so it melted Y in place of Dy, and only the DFT relaxation tells the two apart. There Dy is trivalent, with its 4f electrons held in the core, so their levels are left out of the gap.", "check_against_measurements": "This method missed its check: for six elements, differences between mean shifts were 0.32 V off, where 0.25 was allowed and predicting no change gives 0.44. That supports a large change's direction, and not its size. The other quantities are unchecked. No measured shift was compared for B. Measured with Dy alone, in other stacks: about −0.25 V from a 1 nm cap, of which an unknown share reached the interface (Van Elshocht et al., Journal of Vacuum Science and Technology B 27, 209, 2009).", "limits": "There is no silicon channel, gate metal or fixed charge, and the layer was put at the interface by hand. The potentials have no explicit long-range electrostatics. PET-MAD's energies favour large dipoles more than r²SCAN's do, so it probably exaggerates differences between layers. The slab's free faces can set its gap. The melt's height is fixed by an assumed volume for each oxide, which the added thickness mostly repeats.", "note": "This is one small glass. Its step scatters from glass to glass by 0.6 to 1.2 V, depending on the layer, so only the mean of many is a prediction. A state's shares are as our DFT code divides it among the atoms, and another division would give other shares.", "caution": "Some of these results are doubtful; see the notes after them.", "zero_of_the_shifts": "The blank only adds HfO₂ to HfO₂, which should shift nothing, yet its vacuum step lies 0.26 ± 0.05 V from that of the stack with no layer, for an unknown cause. So the zero of these shifts is unsure by about that much, and those from the blank were mostly more negative than the measured ones. This layer's mean shift is negative from the blank and positive from the stack with no layer, so the calculation doesn't show which way it moves a threshold.", "threshold_shift_of_all_cells_V": {"mean": -0.259, "standard_error": 0.069, "cells": 128, "mean_from_the_stack_with_no_layer": 0.006}, "r2SCAN": {"vacuum_step_hafnia_less_silica_eV": -1.05, "slab_gap_eV": 4.235, "highest_filled_state_shares": {"O": 0.96, "Si": 0.0, "Hf": 0.02, "Dy": 0.01, "B": 0.0}, "lowest_empty_state_shares": {"O": 0.39, "Si": 0.0, "Hf": 0.61, "Dy": 0.0, "B": 0.0}, "threshold_shift_V": -0.052, "largest_force_left_eV_per_angstrom": 0.383, "dopants": {"B": {"effective_coordination_number": 2.95, "oxygen_bond_angstrom": 1.374, "share_of_its_oxygens_on_Si": 0.17, "share_of_its_oxygens_on_Hf": 0.67}, "Dy": {"effective_coordination_number": 5.27, "oxygen_bond_angstrom": 2.302, "share_of_its_oxygens_on_Si": 0.16, "share_of_its_oxygens_on_Hf": 0.76}}, "Si_O_Si_bridges": 45, "oxygens_on_one_Si": 6, "O_O_bonds": 0}, "structure_from_the_learned_potentials": {"cell_angstrom": [10.5, 10.5, 29.0], "elements": "O Si O Si O O Si Si O Si O Si O O O O Si O O O O Si Si O O O Si O O O O O Si O O O O Si O O O O Si O O Si Si Si O O O Si O O Si O O O O O O Si Si O O O O O Si Si Si Si O O O O O Hf O Hf O Hf O O O O Hf O O O Hf O O O Hf Hf O O O O O Hf O O O Hf O O O O O Hf Hf Hf Hf Hf Hf O O Hf O O O O Hf Hf O Hf O O Hf O Hf O O O O Hf Hf Hf O O O O O O O O O Dy Dy B O B O O O O Dy Dy Dy O O Dy", "tags": "11000111100000111010100001100110101010001001010000001100100111111111110012121112111122121221121111122122122212211212212221221212222211112212121111111111111111111111", "positions_angstrom": [[2.878, 0.529, 12.801], [6.992, 2.279, 11.2], [5.775, 4.204, 5.505], [0.482, 7.724, 6.149], [7.397, 4.171, 7.515], [2.676, 3.637, 9.931], [5.771, 10.19, 11.076], [3.394, 1.861, 13.599], [6.953, 3.548, 12.266], [7.151, 4.893, 6.068], [1.87, 5.605, 8.384], [2.647, 4.184, 8.394], [4.549, 8.046, 6.407], [10.038, 4.964, 7.38], [7.054, 2.654, 9.632], [6.981, 5.348, 10.495], [6.394, 6.655, 9.766], [0.224, 9.252, 5.604], [7.679, 7.628, 9.589], [6.677, 8.81, 7.519], [5.759, 1.292, 11.448], [1.114, 0.074, 6.057], [10.056, 5.0, 5.749], [2.691, 8.866, 8.31], [0.391, 0.531, 7.425], [10.007, 3.375, 10.626], [2.731, 4.184, 11.453], [0.072, 7.45, 7.724], [1.223, 1.496, 5.276], [10.288, 5.881, 9.935], [0.533, 1.341, 12.03], [8.544, 4.627, 5.244], [2.953, 9.166, 9.895], [0.797, 4.043, 5.268], [3.227, 3.113, 12.522], [3.434, 2.932, 5.56], [6.895, 10.128, 9.881], [5.918, 7.465, 7.038], [4.088, 4.281, 7.659], [10.306, 6.548, 5.266], [4.834, 1.632, 14.235], [8.363, 1.619, 7.61], [0.286, 5.98, 8.405], [7.846, 4.46, 15.518], [2.669, 10.062, 6.11], [7.402, 5.141, 12.056], [9.507, 0.617, 8.233], [7.537, 9.067, 8.865], [5.611, 6.534, 8.33], [2.092, 7.518, 6.097], [8.942, 9.605, 8.337], [4.738, 3.371, 6.463], [8.406, 1.636, 11.791], [9.88, 1.024, 9.716], [7.131, 2.637, 8.0], [1.788, 3.089, 7.522], [9.057, 5.236, 12.185], [5.706, 2.26, 7.233], [6.842, 6.506, 6.101], [6.737, 6.002, 13.195], [4.388, 9.82, 10.304], [9.867, 1.832, 11.065], [3.987, 7.015, 11.544], [5.378, 7.33, 10.807], [3.75, 5.419, 11.466], [2.829, 7.754, 10.695], [6.265, 9.387, 12.373], [1.836, 10.169, 10.481], [1.531, 0.04, 12.042], [10.274, 4.854, 11.18], [1.808, 2.898, 5.885], [3.081, 8.616, 6.744], [0.002, 5.896, 17.94], [1.878, 9.055, 23.751], [5.436, 7.797, 19.258], [5.378, 9.053, 23.747], [6.918, 5.302, 18.065], [10.236, 6.999, 19.684], [8.565, 7.949, 19.406], [3.629, 2.656, 23.314], [8.542, 2.443, 19.048], [0.595, 1.988, 15.686], [1.111, 3.893, 16.581], [0.428, 3.31, 19.156], [3.631, 4.125, 21.923], [7.13, 4.124, 21.932], [5.143, 4.156, 18.379], [1.887, 6.612, 23.696], [2.329, 8.25, 19.119], [0.128, 4.128, 21.935], [7.128, 2.651, 23.318], [9.076, 2.113, 16.314], [5.341, 0.105, 20.151], [8.878, 6.611, 23.703], [3.795, 1.285, 19.582], [10.423, 1.472, 19.583], [7.161, 0.233, 15.028], [2.049, 9.088, 15.962], [8.939, 5.512, 20.084], [1.882, 3.804, 23.743], [7.132, 1.399, 21.732], [1.915, 9.686, 17.798], [3.637, 6.654, 21.737], [0.121, 1.402, 21.737], [1.819, 5.677, 20.061], [5.381, 5.243, 22.22], [0.126, 9.374, 21.938], [7.131, 6.652, 21.741], [0.078, 0.173, 15.104], [3.627, 9.373, 21.931], [8.876, 3.803, 23.751], [0.601, 8.669, 14.626], [1.828, 4.445, 18.405], [3.63, 7.905, 23.324], [3.714, 6.918, 19.62], [0.128, 7.907, 23.331], [8.878, 5.244, 22.227], [1.87, 0.49, 19.97], [5.38, 1.36, 23.683], [7.128, 7.904, 23.328], [3.627, 1.399, 21.732], [8.927, 0.152, 20.119], [7.13, 9.371, 21.933], [5.38, 6.609, 23.697], [7.113, 8.922, 14.155], [0.127, 2.656, 23.321], [0.4, 0.638, 17.737], [5.379, 10.487, 22.214], [0.13, 6.654, 21.746], [8.876, 9.055, 23.755], [1.877, 10.491, 22.22], [5.376, 3.802, 23.744], [7.026, 6.68, 19.598], [8.999, 8.663, 14.782], [10.357, 3.212, 14.253], [6.977, 0.383, 17.686], [1.877, 1.364, 23.688], [8.877, 10.491, 22.221], [7.139, 1.057, 19.527], [1.881, 5.244, 22.221], [5.621, 2.456, 19.306], [8.874, 1.361, 23.694], [2.381, 2.244, 14.815], [3.253, 3.118, 18.825], [5.319, 5.363, 20.151], [1.836, 7.016, 13.867], [5.413, 3.377, 16.583], [6.218, 7.763, 15.38], [3.587, 5.678, 14.692], [8.816, 10.334, 16.552], [8.823, 4.067, 17.615], [0.112, 6.989, 17.034], [0.246, 6.737, 15.728], [3.179, 6.751, 13.945], [3.605, 0.396, 17.745], [4.051, 7.435, 13.102], [0.845, 9.304, 12.774], [0.068, 8.22, 17.653], [5.34, 1.185, 16.282], [1.315, 4.953, 14.642], [5.976, 5.638, 15.226], [1.237, 4.772, 11.959], [3.633, 5.604, 18.041], [8.255, 2.765, 14.382]]}, "structure_after_r2SCAN": {"cell_angstrom": [10.5, 10.5, 29.0], "elements": "O Si O Si O O Si Si O Si O Si O O O O Si O O O O Si Si O O O Si O O O O O Si O O O O Si O O O O Si O O Si Si Si O O O Si O O Si O O O O O O Si Si O O O O O Si Si Si Si O O O O O Hf O Hf O Hf O O O O Hf O O O Hf O O O Hf Hf O O O O O Hf O O O Hf O O O O O Hf Hf Hf Hf Hf Hf O O Hf O O O O Hf Hf O Hf O O Hf O Hf O O O O Hf Hf Hf O O O O O O O O O Dy Dy B O B O O O O Dy Dy Dy O O Dy", "tags": "11000111100000111010100001100110101010001001010000001100100111111111110012121112111122121221121111122122122212211212212221221212222211112212121111111111111111111111", "positions_angstrom": [[2.857, 0.578, 12.666], [6.94, 2.293, 11.161], [5.775, 4.204, 5.505], [0.482, 7.724, 6.149], [7.397, 4.171, 7.515], [2.612, 3.639, 9.937], [5.678, 10.249, 10.964], [3.201, 1.885, 13.588], [6.908, 3.544, 12.248], [7.151, 4.893, 6.068], [1.87, 5.605, 8.384], [2.647, 4.184, 8.394], [4.549, 8.046, 6.407], [10.038, 4.964, 7.38], [7.021, 2.689, 9.613], [6.893, 5.366, 10.524], [6.318, 6.675, 9.796], [0.224, 9.252, 5.604], [7.606, 7.66, 9.653], [6.677, 8.81, 7.519], [5.681, 1.337, 11.395], [1.114, 0.074, 6.057], [10.056, 5.0, 5.749], [2.691, 8.866, 8.31], [0.391, 0.531, 7.425], [9.752, 3.436, 10.594], [2.574, 4.212, 11.455], [0.072, 7.45, 7.724], [1.223, 1.496, 5.276], [10.209, 5.914, 9.901], [0.536, 1.525, 11.946], [8.544, 4.627, 5.244], [2.875, 9.222, 9.871], [0.797, 4.043, 5.268], [2.989, 3.196, 12.605], [3.434, 2.932, 5.56], [6.849, 10.172, 9.815], [5.918, 7.465, 7.038], [4.088, 4.281, 7.659], [10.306, 6.548, 5.266], [4.665, 1.827, 14.24], [8.363, 1.619, 7.61], [0.286, 5.98, 8.405], [7.07, 4.159, 15.518], [2.669, 10.062, 6.11], [7.289, 5.163, 12.096], [9.507, 0.617, 8.233], [7.537, 9.067, 8.865], [5.611, 6.534, 8.33], [2.092, 7.518, 6.097], [8.942, 9.605, 8.337], [4.738, 3.371, 6.463], [8.316, 1.583, 11.747], [9.856, 1.058, 9.71], [7.131, 2.637, 8.0], [1.788, 3.089, 7.522], [8.946, 5.357, 12.186], [5.706, 2.26, 7.233], [6.842, 6.506, 6.101], [6.558, 6.004, 13.201], [4.311, 9.899, 10.182], [9.77, 1.887, 11.048], [3.843, 7.049, 11.534], [5.242, 7.314, 10.796], [3.571, 5.461, 11.468], [2.72, 7.826, 10.682], [6.058, 9.373, 12.231], [1.74, 10.219, 10.424], [1.449, 0.157, 11.97], [10.099, 4.898, 11.139], [1.808, 2.898, 5.885], [3.081, 8.616, 6.744], [-0.837, 5.886, 17.681], [0.948, 9.241, 23.576], [4.535, 7.978, 19.126], [4.448, 9.239, 23.572], [6.05, 5.479, 17.853], [9.397, 7.066, 19.453], [7.736, 8.062, 19.134], [2.699, 2.841, 23.138], [7.61, 2.59, 19.02], [0.15, 2.097, 15.486], [0.79, 3.939, 16.297], [-0.45, 3.304, 18.685], [2.701, 4.311, 21.747], [6.2, 4.31, 21.756], [4.261, 4.378, 18.192], [0.957, 6.798, 23.521], [1.35, 8.371, 19.086], [-0.802, 4.314, 21.76], [6.198, 2.837, 23.143], [8.696, 2.11, 16.288], [4.421, 0.337, 19.974], [7.948, 6.797, 23.528], [2.839, 1.48, 19.439], [9.507, 1.551, 19.451], [7.036, 0.245, 14.726], [1.578, 8.849, 15.983], [8.048, 5.647, 19.888], [0.952, 3.99, 23.568], [6.202, 1.585, 21.557], [1.09, 9.709, 17.649], [2.706, 6.839, 21.562], [-0.81, 1.588, 21.562], [0.848, 5.805, 19.882], [4.451, 5.428, 22.044], [-0.804, 9.559, 21.762], [6.201, 6.837, 21.566], [-0.265, 0.122, 15.27], [2.697, 9.559, 21.756], [7.946, 3.988, 23.576], [0.224, 8.71, 14.514], [0.986, 4.574, 18.226], [2.7, 8.09, 23.149], [2.828, 7.081, 19.469], [-0.802, 8.093, 23.156], [7.948, 5.429, 22.052], [0.991, 0.679, 19.895], [4.449, 1.545, 23.508], [6.198, 8.089, 23.152], [2.697, 1.584, 21.556], [7.978, 0.257, 19.949], [6.2, 9.557, 21.758], [4.45, 6.795, 23.522], [6.799, 8.876, 14.031], [-0.803, 2.841, 23.146], [-0.564, 0.382, 17.89], [4.449, 10.673, 22.039], [-0.8, 6.84, 21.57], [7.946, 9.24, 23.58], [0.947, 10.676, 22.045], [4.446, 3.987, 23.569], [6.16, 6.861, 19.392], [8.672, 8.611, 14.535], [9.859, 3.133, 14.064], [6.237, 0.55, 17.403], [0.946, 1.549, 23.513], [7.946, 10.677, 22.046], [6.24, 1.142, 19.29], [0.951, 5.43, 22.046], [4.712, 2.462, 18.654], [7.944, 1.546, 23.519], [2.108, 1.955, 14.809], [2.421, 3.371, 18.884], [4.436, 5.536, 19.971], [1.467, 7.131, 13.67], [4.388, 3.787, 16.356], [5.9, 7.79, 15.338], [3.113, 5.731, 14.56], [8.281, 10.27, 16.507], [8.032, 4.079, 17.534], [-0.611, 6.954, 16.757], [-0.265, 6.675, 15.497], [2.793, 6.833, 13.83], [2.621, 0.622, 17.602], [3.793, 7.487, 13.092], [0.65, 9.543, 12.764], [-0.737, 8.186, 17.342], [4.426, 1.553, 16.399], [0.863, 5.08, 14.425], [5.45, 5.654, 15.153], [1.053, 4.774, 11.917], [2.719, 5.796, 17.902], [7.622, 2.452, 14.392]]}, "notes_on_the_results": {"known_limit": "Where our DFT code holds a lanthanide's 4f shell in the core, it uses pslibrary's PAW files with an added f projector. That projector was set by agreement with VASP, so a repeat in VASP isn't wholly independent. "}, "run_times": ["melt and quench of 2 cells with the learned potential PET-MAD, 64 runs (164 atoms): 3,274 to 5,510 s each on 4 vCPUs (AMD EPYC).", "r²SCAN relaxation in our DFT code, 128 runs (164 atoms): 138 to 979 s each on 16 vCPUs (AMD EPYC, Intel Xeon).", "HSE06 single point in our DFT code, 4 runs (164 atoms): 504 to 807 s each on 16 vCPUs (AMD EPYC)."]}